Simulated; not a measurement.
{"formula": "Zr4AuInN2", "space_group": "P-6m2", "property": "plasma frequency and Fermi velocity", "method": {"name": "r²SCAN", "program": "The DFT code and BoltzTraP2 26.3.1", "known_error": "In our tests on 28 metals, its plasma frequencies missed the measured ones by 13% in the median and were mostly too high, most of all in the magnets Fe and FeSn, at 1.7 and 2.6 times the measured."}, "notes": ["BoltzTraP2 interpolated the bands from 735 irreducible k-points. The sums over the Fermi surface are at 300 K, without spin–orbit coupling. The plasma frequency is Drude's, unscreened. All electrons are taken to have one mean free path λ, which isn't calculated. Correlations that make electrons heavier are left out."], "values": {"plasma_frequency_eV": 3.42, "rms_fermi_velocity_1e5_m_per_s": 4.37, "resistivity_times_mean_free_path_1e-16_ohm_m2": 19.8, "lowest_plasma_frequency_eV": 2.26, "highest_plasma_frequency_eV": 3.87, "resistivity_times_mean_free_path_along_best_axis_1e-16_ohm_m2": 15.8, "resistivity_times_mean_free_path_along_worst_axis_1e-16_ohm_m2": 39.4}, "structure": {"cell": {"a": 3.306, "c": 14.372}, "sites": [["Zr", "2g", 0, 0, 0.3281], ["Zr", "2h", "1/3", "2/3", 0.1557], ["Au", "1a", 0, 0, 0], ["In", "1d", "1/3", "2/3", 0.5], ["N", "2i", "2/3", "1/3", 0.2413]], "relaxed_in": "r²SCAN", "starting_structure": "a calculated one from the Open Quantum Materials Database"}, "ground_state": {"method": "r²SCAN", "program": "dft", "energy_above_hull_meV_per_atom": 55, "magnetic_order": "none"}, "notes_on_the_results": {"notes": ["The plasma frequency is 3.87 eV in the ab plane and 2.26 along c, with a root mean square of 3.42. On their own k-mesh, these sums have 0.40 states per eV and atom at the Fermi level.", "The resistivity times λ is 15.8 × 10⁻¹⁶ Ω m² in the ab plane and 39.4 along c, with a harmonic mean of 19.8."]}, "run_times": {"this_property": ["r²SCAN single point with band energies, 2 runs (8 atoms, 432 k-points): 17 s (bands at 72 k-points) and 23 s (bands at 132 k-points) on 4 vCPUs (AMD EPYC).", "r²SCAN single point with band energies, 5 runs (8 atoms, 432 k-points): from 10 s to 24 s (both of those: bands at 320 k-points) on 16 vCPUs, summing to 79 s.", "BoltzTraP2, band interpolation and Boltzmann transport, 4 runs (8 atoms, 5 bands): from 4 s (72 irreducible k-points) to 8 s (735 irreducible k-points) on 4 vCPUs (AMD EPYC), summing to 22 s.", "Together these used 25 vCPU-minutes."]}}